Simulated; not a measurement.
{"formula": "BaLa2YRu", "space_group": "P4/mmm", "property": "Bader charges", "method": {"name": "r²SCAN, with Bader's analysis of the density", "program": "our DFT code", "known_error": "In our tests on over 100 crystals, our DFT code's and VASP's mean charges of an element differed by 0.01 e in the median, and by about 0.3 e at most, in perchlorates, where our DFT code's match a calculation with all the electrons."}, "notes": ["A Bader charge is not an oxidation state: in a salt it's usually smaller, and in an alloy it also counts how the atoms share the space.", "Our own script averages the atoms' charges, and gives any maximum of the density on a bond between two like atoms of a non-metal or metalloid to those atoms.", "Electrons between the atoms, as in an electride, count as an atom's unless the density has a maximum there."], "values": {"mean_charges_e": {"Ba": 0.63, "La": 0.62, "Y": 0.63, "Ru": -2.44}, "mean_basin_volumes_Å3": {"Ba": 37.7, "La": 35.2, "Y": 34.0, "Ru": 39.3}, "electrons_outside_the_atoms_per_formula_unit": 0.05}, "structure": {"cell": {"a": 5.627, "c": 5.749}, "sites": [["Ba", "1a", 0, 0, 0], ["La", "2e", 0, 0.5, 0.5], ["Y", "1c", 0.5, 0.5, 0], ["Ru", "1d", 0.5, 0.5, 0.5]], "relaxed_in": "r²SCAN", "starting_structure": "a calculated one from the Alexandria database"}, "ground_state": {"method": "r²SCAN", "program": "our DFT code", "energy_above_hull_meV_per_atom": 96, "magnetic_order": "none"}, "notes_on_the_results": {"notes": ["The density has maxima away from the nuclei, whose 0.05 electrons per formula unit belong to no atom."]}, "run_times": {"this_property": ["Our DFT code, r²SCAN single point with Bader charges (5 atoms, 490 k-points): 40 s on 4 vCPUs (Intel Xeon)."]}}